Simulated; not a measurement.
{"formula": "TiCoSb", "space_group": "F-43m", "property": "relaxed structure and formation energy", "method": {"name": "r²SCAN", "program": "dft", "known_error": "On compounds other than oxides and halides in our tests, it missed measured formation enthalpies by 0.06 eV per atom and volumes by 1.6% on average."}, "notes": ["A learned potential took the relaxation's first steps, and DFT finished it. No distortion of lower symmetry was looked for, except any that an order of spins or orbitals brings, so the crystal may be unstable against one.", "The values with spin–orbit coupling rest on a further run, with no atom moved. All the others leave it out.", "The hull is built from a list of measured and predicted phases of these elements, in the same method. Most of those were relaxed by a learned potential and then loosely by DFT, which in a few left the potential's cell as it was.", "In our tests the cohesive energies of 22 transition metals missed by 0.4 eV per atom on average, and a compound carries its elements' errors in proportion.", "The formation energy is relative to ω-Ti (lower in r²SCAN than its usual form), ferromagnetic fcc Co (lower in r²SCAN than its usual form) and rhombohedral Sb.", "Our list of phases has no other structure of this formula, so none was compared.", "r²SCAN puts the magnetic metals Cr, Fe and Co too low in energy beside many of their compounds, so one that has been made can seem unstable, most of all where that element is among its competing phases. In our tests, the formation energies of CoSb, Co₂P, Zr₂Co, HfCo₂, FeGe, FeSi and Cr₃Si lay about 0.1 to 0.2 eV per atom above measured ones, but those of Pt's alloys with Cr or Fe (CrPt₃, FePt, FePt₃ and Fe₃Pt) lay about as far below.", "The gap in r²SCAN is typically 20 to 30% too narrow, by our tests."], "values": {"formation_energy_eV_per_atom": -0.658, "energy_above_hull_meV_per_atom": 0, "cohesive_energy_eV_per_atom": 4.64, "band_gap_eV": 1.2, "gap_is_direct": false, "least_direct_gap_eV": 1.93, "density_g_per_cm3": 7.57, "volume_Å3_per_atom": 16.71, "magnetic_order": "none", "formation_energy_with_spin_orbit_eV_per_atom": -0.655, "band_gap_with_spin_orbit_eV": 1.18, "least_direct_gap_with_spin_orbit_eV": 1.91, "dimensions_of_bonding": 3, "is_polar": false, "nearest_neighbours_Å": {"Co–Sb": 2.53, "Ti–Co": 2.53}, "neighbours": {"Ti": "4 Co at 2.53 Å and 6 Sb at 2.93 Å", "Co": "4 Ti at 2.53 Å and 4 Sb at 2.53 Å", "Sb": "4 Co at 2.53 Å and 6 Ti at 2.93 Å"}, "lowest_mixture_of_other_formulas": [{"formula": "TiSb", "space_group": "P6_3/mmc", "share_of_atoms": 0.667, "formation_energy_eV_per_atom": -0.567, "structure_is_from": "the Materials Project"}, {"formula": "Co", "share_of_atoms": 0.333}], "energy_above_that_mixture_meV_per_atom": -280}, "structure": {"cell": {"a": 5.853}, "sites": [["Ti", "4a", 0, 0, 0], ["Co", "4c", 0.25, 0.25, 0.25], ["Sb", "4b", 0.5, 0.5, 0.5]], "relaxed_in": "r²SCAN", "before_relaxation": {"source": "a calculated one from the Materials Project", "space_group": "F-43m", "cell": {"a": 5.857}, "sites": [["Ti", "4a", 0, 0, 0], ["Co", "4c", 0.25, 0.25, 0.25], ["Sb", "4b", 0.5, 0.5, 0.5]]}}, "measured": ["The measured hole mass is 1.9 mₑ, for the heavy band at Γ, by angle-resolved photoemission, on a single crystal (Serrano-Sanchez et al., Nanoscale, 2022).", "The measured Debye temperature is 416 K, on a polycrystal (quoted by Wang et al., Physical Chemistry Chemical Physics, 2024).", "The measured thermal conductivity of the lattice is 25 W/(m K), the higher of two measurements that differ twofold, at 300 K (quoted by Toher et al., arXiv:1407.7789, 2014).", "Another published value of the thermal conductivity of the lattice is about 19 W/(m K), at room temperature (quoted by Zhu et al., Nature Communications, 2018)."], "notes_on_the_results": {"notes": ["The relaxed crystal is itself among the listed phases, one from the Materials Project, and the Materials Project or the COD lists a sample in its space group.", "No moments survive from a start with parallel spins.", "The band gap is indirect, from Γ to X. The least direct gap lies at a point near k = (0.21, 0.21, 0). Here k is in the reciprocal axes of the conventional cell."]}, "run_times": {"relaxation_and_ground_state": ["r²SCAN single point, 3 runs (3 atoms): from 2 s (5×5×5 k-mesh) to 9 s (6×6×6 k-mesh, spin-polarised) on 4 vCPUs (Intel Xeon), summing to 14 s.", "r²SCAN relaxation (3 atoms, 6×6×6 k-mesh, 4 steps): 6 s on 4 vCPUs (Intel Xeon).", "r²SCAN single point with band energies, 2 runs (3 atoms, 6×6×6 k-mesh): 3 s (bands at 46 k-points) and 4 s (bands at 15 k-points) on 4 vCPUs (Intel Xeon).", "r²SCAN+SOC single point with band energies (3 atoms, 5×5×5 k-mesh, bands at 8 k-points): 6 s on 4 vCPUs (Intel Xeon).", "Together these used 2.2 vCPU-minutes."]}}